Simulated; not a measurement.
{"property": "hyperfine couplings of a paramagnetic defect, as ESR and ENDOR would see them", "host": "rock-salt MgO", "formula": "MgO", "defect": "Ge on a site of Mg", "symbol": "Ge_Mg", "charge": 1, "spin_S": "1/2", "method": "Every coupling is calculated by DFT, and not measured, in the plane-wave PAW program VASP 6.6.1 (a patched build), with the tensors as in Szász, Hornos, Marsman and Gali (Phys. Rev. B 88, 075202). Each is under its method's name: the screened hybrid HSE06; DD-PBE0, an unscreened hybrid with a share of 1/ε∞ = 0.333 of exact exchange (with ε∞ from r²SCAN in our DFT code); the meta-GGA r²SCAN; or the GGA PBEsol. With less exact exchange a trapped carrier tends to spread further. The cell has 160 sites, on r²SCAN's lattice from our DFT code, with the Γ point alone, a cutoff of 405 eV and the PAW files Ge_d_GW, Mg_pv and O. The starting structure and the spin came from an earlier search over sites, shapes and spins, in r²SCAN and HSE06 in our DFT code. HSE06 relaxed it at that spin, aiming at forces under 0.05 eV/Å. Each method was then made self-consistent at that one structure and spin, from HSE06's orbitals. The contact term includes VASP's perturbative term for the core's polarisation at O, which VASP finds with a GGA's potential in every method. It leaves out the frozen core's polarisation at Ge and Mg. The calculation is scalar-relativistic, with no spin–orbit coupling, and so has no g shift and no orbital term. It has no vibrations either. Nuclear spins, moments and abundances are from EasySpin's table, after Stone (IAEA INDC(NDS)-0658 and 0650).", "lab_check": "For nuclei other than transition-metal guests' own, the method passed its check against 73 measured couplings of 45 centres: HSE06's median error in a coupling's size was 7%, with 65 within 30%. DD-PBE0's was 7%, r²SCAN's 10% and PBEsol's 19%. HSE06's median error in 16 measured quadrupole couplings' sizes was 8%, and 58 of 71 centres had the point group of their source's model. Signs weren't checked, and many of the measured values were read from abstracts or from others' tables. Another 8 measured centres have no finished calculation.", "known_error": "In tests in HSE06 on a few centres, the largest coupling of the atom with the most spin changed by up to 7% in a cell twice as large (5 centres, in SiC, AlN, Si₃N₄ and HfO₂), by up to 3% with a higher cutoff and finer grids (9 centres), and by under 1% when relaxed further (10). In the first two of those tests, weaker couplings changed by up to 11% and 6%. All of those were at the Γ point. For five more centres in smaller cells of InGaZnO₄, In₂O₃ and ZnO, three of them at a mean-value point, the higher cutoff and finer grids changed none by over 4%. In narrower gaps the spin reaches further, and the errors are larger: for Se⁺ in Si, in PBEsol, 512 sites on a mesh changed the nearest Si's coupling by about 20%, and a weaker one by over a factor of two. Each PAW file was tested on a few small radicals or free ions, against all-electron X2C in PySCF in the same functional, with the coupling's operator by our own code. Each isotope below has VASP's error in a for the worst test with s-like spin, and for the worst with pure p or d spin, whose a comes from polarisation alone, where there was such a test. Those errors are percentages of the all-electron HSE06 value, and a positive one lies on the side away from zero. With p or d spin, much of r²SCAN's and PBEsol's difference from HSE06 in a is this error in the core's treatment, so b and the atoms' spins compare the functionals more fairly. The field gradients weren't tested in that way. Quadrupole couplings of B, Zn, Ga, Ge and In may be somewhat off. Searching 47 defects again, with three times the random moves, found a state that was over 0.1 eV lower at 5 of their 154 stable charges (3%), all in oxides.", "definitions": "Couplings are for H = S·A·I, with the state's whole spin S, and include the sign of the isotope's magnetic moment. The isotropic part a is the contact term. The axial part b is half of the dipolar principal value of largest size, so an axial tensor has a + 2b along its axis and a − b across it. At g = 2, 28.0 MHz splits a line by 1 mT. Vzz is the electric field gradient's principal value of largest size, and η is |Vxx − Vyy|/|Vzz|. In the methods other than HSE06, b and Vzz are from the principal values whose axes lie nearest to HSE06's. An atom's spin is the net spin, in electrons, of all the space that is nearer to it than to any other atom, so a vacancy's is shared among its neighbours. The parts by angular momentum are those within its PAW sphere, which misses much of a diffuse orbital and can take in some of a neighbour's. Places are in Å from the defect's middle. They and the axes are in the Cartesian frame of the primitive cell below. A small v is a vacancy.", "notes": ["In the search this charge was never the lowest, at any Fermi level in the gap, so it would be seen only out of equilibrium, as after light or irradiation."], "structure_in_HSE06": {"in_words": "One Ge lies on a 6-fold site of Mg, with 6 O at 2.07 to 2.11 Å.", "atoms_as_element_x_y_z_spin": ["Ge 0.00 0.00 0.00 0.36", "O 0.00 2.07 0.01 0.09", "O 0.00 0.00 -2.08 0.09", "O 2.08 0.00 0.01 0.09", "O -2.10 -0.01 0.01 0.09", "O 0.00 -0.01 2.11 0.09", "O 0.00 -2.11 0.01 0.09"]}, "spin_on_all_atoms_by_element": {"HSE06": {"Ge": 0.36, "Mg": 0.05, "O": 0.6}, "DD-PBE0": {"Ge": 0.36, "Mg": 0.04, "O": 0.6}, "r²SCAN": {"Ge": 0.35, "Mg": 0.05, "O": 0.6}, "PBEsol": {"Ge": 0.32, "Mg": 0.07, "O": 0.6}}, "isotopes": {"⁷³Ge": {"I": "9/2", "γ/2π_MHz/T": -1.49, "Q_barn": -0.19, "natural_abundance_percent": 7.73, "tests_on_radicals": {"with s-like spin": {"all_electron_a_in_HSE06_MHz": -209, "VASP's_error_percent": {"HSE06": -3, "r²SCAN": -4, "PBEsol": 0}}, "with pure p spin": {"all_electron_a_in_HSE06_MHz": -60.2, "VASP's_error_percent": {"HSE06": -12, "r²SCAN": -18, "PBEsol": 1}}, "VASP's_error_in_b_in_HSE06_percent": -1}}, "¹⁷O": {"I": "5/2", "γ/2π_MHz/T": -5.774, "Q_barn": -0.0256, "natural_abundance_percent": 0.038, "tests_on_radicals": {"with s-like spin": {"all_electron_a_in_HSE06_MHz": -275, "VASP's_error_percent": {"HSE06": 3, "r²SCAN": 15, "PBEsol": 6}}, "with pure p spin": {"all_electron_a_in_HSE06_MHz": -58.8, "VASP's_error_percent": {"HSE06": 5, "r²SCAN": 69, "PBEsol": 19}}, "VASP's_error_in_b_in_HSE06_percent": 2}}, "²⁵Mg": {"I": "5/2", "γ/2π_MHz/T": -2.608, "Q_barn": 0.199, "natural_abundance_percent": 10.0, "tests_on_radicals": {"with s-like spin": {"all_electron_a_in_HSE06_MHz": -177, "VASP's_error_percent": {"HSE06": 0, "r²SCAN": -6, "PBEsol": 0}}, "VASP's_error_in_b_in_HSE06_percent": 1}}}, "about_the_shells": "No symmetry was imposed on the runs. The approximate point group has those of the crystal's operations that keep the nearby atoms within 0.07 Å (0.2 Å in a flexible network, if its bonds match), and the main spins and their couplings within 15%, in HSE06 or on a mesh if one was run. Spins and tensors are averaged over it, since the supercell and its k-point often have less symmetry than the defect. Where they split like nuclei by more than that, the group found is too low. A shell is the nuclei of one element that lie about as far from the defect's middle and whose principal values match within about 5% of the largest, by symmetry or by chance. Its values are their mean, and its place, neighbours and axis are those of one of them. Only the defect's own atoms, those with the most spin and the most strongly coupled are given, and none that lies nearly as close to the defect's image in the next cell. The values are for one frozen structure, whose spin can be gathered on fewer atoms than ESR finds. A real centre that hops or tunnels between like distortions shows their average, and one on another of the host's sites may differ.", "approximate_point_group": "Oh", "shells": [{"nucleus": "⁷³Ge", "count": 1, "role": "the defect's own and the one with the most spin in HSE06", "place_Å": "0.00 0.00 0.00", "neighbours": "6 O at 2.07 to 2.11 Å", "spin_on_each_atom": {"HSE06": 0.356, "DD-PBE0": 0.361, "r²SCAN": 0.352, "PBEsol": 0.323}, "spin_in_its_sphere_in_HSE06": {"s": 0.402, "p": -0.005, "d": -0.003}, "isotropic_a_MHz": {"HSE06": -1511, "DD-PBE0": -1570, "r²SCAN": -1462, "PBEsol": -1317}, "axial_b_MHz": {"HSE06": 0.0, "DD-PBE0": 0.0, "r²SCAN": 0.0, "PBEsol": 0.0}, "principal_values_in_HSE06_MHz": [-1511, -1511, -1511], "quadrupole_coupling_eQVzz/h_MHz": {"HSE06": 0.0, "DD-PBE0": 0.0, "r²SCAN": 0.0, "PBEsol": 0.0}}, {"nucleus": "¹⁷O", "count": 6, "place_Å": "2.08 0.00 0.01", "from_the_nearest_atom_with_the_most_spin_Å": 2.08, "neighbours": "1 Ge at 2.08 Å and 5 Mg at 2.13 to 2.15 Å", "spin_on_each_atom": {"HSE06": 0.093, "DD-PBE0": 0.094, "r²SCAN": 0.093, "PBEsol": 0.092}, "spin_in_its_sphere_in_HSE06": {"s": 0.011, "p": 0.072}, "isotropic_a_MHz": {"HSE06": -92.0, "DD-PBE0": -95.2, "r²SCAN": -95.4, "PBEsol": -83.5}, "core's_part_of_a_in_HSE06_MHz": 11.1, "axial_b_MHz": {"HSE06": -15.2, "DD-PBE0": -15.6, "r²SCAN": -15.1, "PBEsol": -13.9}, "principal_values_in_HSE06_MHz": [-122, -76.8, -76.8], "axis_of_b_in_HSE06": "1.00 0.00 0.00", "quadrupole_coupling_eQVzz/h_MHz": {"HSE06": -2.67, "DD-PBE0": -2.66, "r²SCAN": -2.74, "PBEsol": -2.68}, "η_in_HSE06": 0.0}, {"nucleus": "²⁵Mg", "count": 6, "place_Å": "4.24 -0.01 0.01", "from_the_nearest_atom_with_the_most_spin_Å": 4.24, "neighbours": "6 O at 2.07 to 2.15 Å", "spin_on_each_atom": {"HSE06": 0.009, "DD-PBE0": 0.008, "r²SCAN": 0.009, "PBEsol": 0.009}, "spin_in_its_sphere_in_HSE06": {"s": 0.002, "p": 0.002, "d": 0.001}, "isotropic_a_MHz": {"HSE06": -4.33, "DD-PBE0": -4.03, "r²SCAN": -4.5, "PBEsol": -5.41}, "axial_b_MHz": {"HSE06": -0.34, "DD-PBE0": -0.34, "r²SCAN": -0.38, "PBEsol": -0.33}, "principal_values_in_HSE06_MHz": [-5.01, -3.98, -3.98], "axis_of_b_in_HSE06": "1.00 0.00 0.00", "quadrupole_coupling_eQVzz/h_MHz": {"HSE06": 1.95, "DD-PBE0": 1.92, "r²SCAN": 2.06, "PBEsol": 1.99}, "η_in_HSE06": 0.0}, {"nucleus": "²⁵Mg", "count": 12, "place_Å": "2.13 -0.01 -2.12", "from_the_nearest_atom_with_the_most_spin_Å": 3.01, "neighbours": "6 O at 2.07 to 2.13 Å", "spin_on_each_atom": {"HSE06": -0.001, "DD-PBE0": -0.001, "r²SCAN": -0.001, "PBEsol": 0.0}, "isotropic_a_MHz": {"HSE06": 0.43, "DD-PBE0": 0.47, "r²SCAN": 0.41, "PBEsol": 0.26}, "axial_b_MHz": {"HSE06": -0.08, "DD-PBE0": -0.08, "r²SCAN": -0.08, "PBEsol": -0.08}, "principal_values_in_HSE06_MHz": [0.55, 0.47, 0.26], "axis_of_b_in_HSE06": "0.71 0.00 -0.71", "quadrupole_coupling_eQVzz/h_MHz": {"HSE06": -1.22, "DD-PBE0": -1.21, "r²SCAN": -1.25, "PBEsol": -1.19}, "η_in_HSE06": 0.37}], "agreement_between_methods": {"about": "Each is against HSE06. The overlap is 1 − Σ|s − s′|/Σ(|s| + |s′|) over all atoms, and is 1 where their spins are the same. The counts and the mean are over the shells above that have a principal value of 5 MHz or more in HSE06, and the mean is of the changes' sizes, in the principal value whose axis lies nearest to that of HSE06's largest.", "DD-PBE0": {"overlap_of_the_atoms'_spins": 0.99, "shells_with_the_same_sign_of_a": "3 of 3", "same_strongest_shell": true, "mean_change_in_the_largest_principal_value_percent": 4}, "r²SCAN": {"overlap_of_the_atoms'_spins": 0.99, "shells_with_the_same_sign_of_a": "3 of 3", "same_strongest_shell": true, "mean_change_in_the_largest_principal_value_percent": 3}, "PBEsol": {"overlap_of_the_atoms'_spins": 0.96, "shells_with_the_same_sign_of_a": "3 of 3", "same_strongest_shell": true, "mean_change_in_the_largest_principal_value_percent": 14}}, "host_crystal": {"space_group": "Fm-3m", "primitive_cell_Å": ["2.1019 -2.1019 0.0000", "-2.1019 0.0000 -2.1019", "2.1019 2.1019 0.0000"], "supercell_matrix": [[1, 4, 5], [-1, -2, 3], [3, -2, -1]], "nearest_image_Å": 12.6}, "run_times": ["a rough start in PBEsol or PBEsol+U, an HSE06 relaxation, and the couplings in HSE06 and then in the three other methods, in VASP (160 atoms): 3,033 s on 16 vCPUs (Intel Xeon)."]}